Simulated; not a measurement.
{"formula": "IrSb", "space_group": "P6_3/mmc", "property": "Mössbauer parameters", "of": {"nucleus": "121Sb"}, "method": {"name": "r²SCAN", "program": "dft", "known_error": "In our tests its isomer shifts missed 16 measured ones by 0.5 mm/s on average, and its quadrupole couplings missed 83 measured ones of various elements, three of them Sb's, by 10% in the median."}, "notes": ["The parameters are for atoms at rest. Velocities are for the γ ray of 37.13 keV. The coupling is eQVzz, for the ground level's tabulated quadrupole moment Q of −543 mb (Stone, IAEA, INDC(NDS)-0833, 2021).", "The isomer shift is against InSb, from the density at the nucleus by a straight line that is fitted to the measured shifts of 16 sites. In our tests that line put InSb itself at +0.47 mm/s, and not at zero. How well it ranks similar crystals hasn't been tested.", "Spin–orbit coupling is left out, which can move the gradients at and beside Ir and Sb. In our tests it moved some heavy elements' by next to nothing, and Bi's in Bi₂Se₃ by over half."], "values": {"sites": {"Sb": {"isomer_shift_mm_per_s": 1.71, "quadrupole_coupling_mm_per_s": -2.09, "Vzz_1e21_V_per_m2": 4.77, "asymmetry": 0, "Vzz_axis": "along c"}}}, "structure": {"cell": {"a": 4.029, "c": 5.561}, "sites": [["Ir", "2a", 0, 0, 0], ["Sb", "2c", "1/3", "2/3", 0.25]], "relaxed_in": "r²SCAN", "starting_structure": "a calculated one from the Materials Project"}, "ground_state": {"method": "r²SCAN", "program": "dft", "energy_above_hull_meV_per_atom": 95, "magnetic_order": "none"}, "notes_on_the_results": {"notes": ["By Löwdin's projections, Sb's valence shell holds 1.62 s and 3.23 p electrons, of which the p orbital along the axis of Vzz holds 1.06 electrons, and the two across it 1.08 each on average. These counts move charge from anions to cations, so they compare only between sites with like neighbours, and to about 0.03 electron. In our tests an imbalance of under 0.2 electron followed the gradient poorly. In a few test crystals an s electron was worth about −19 mm/s of shift, and a p electron +1."]}, "run_times": {"this_property": ["r²SCAN single point with electric field gradients (4 atoms, 15,680 k-points): 12 s on 16 vCPUs (AMD EPYC).", "r²SCAN single point with electric field gradients (4 atoms, 6,000 k-points): 14 s on 4 vCPUs (AMD EPYC).", "r²SCAN single point (4 atoms, 3,468 k-points): 12 s on 4 vCPUs (AMD EPYC).", "Together these used 4.9 vCPU-minutes."]}}